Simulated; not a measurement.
{"material": "R-3m PtCoO₂(11-20) on Fd-3m TiW(100) [bcc (100)]", "family": "joints between two conductors", "design": {"substrate": "TiW", "film": "PtCoO2", "fit": 1}, "method": "One abrupt interface between two stoichiometric slabs in vacuum, at 0 K, with the film strained to the substrate. Indices are on the axes of each space group's standard setting. Each crystal was relaxed beforehand in r²SCAN+rVV10 in VASP. The learned potential PET-MAD ranked its faces and endings, and with D3 chose the arrangement, and but for magnetic metals and some other magnets set the film's thinning and inner displacements and each slab's far face, which DFT holds as they are. r²SCAN+rVV10 in our DFT code (PAW, 480 eV, dipole correction) relaxed up to 6 Å on each side of the interface, and the same atoms of each slab alone, for up to three pairs of endings. The values are those of the pair with the highest work of separation less the cost of its two cuts, which is the potential's less what the bare slabs gain in DFT.", "check_against_measurements": {"summary": "The works were compared with published values for 30 pairs. The 6 pairs of solid elements, whose values rest on estimated surface energies, were 0.27 J/m² off (root mean square), but the 24 of a metal on a carbide, nitride or boride, mostly measured as liquid drops and then raised by 28% (the median by which the solid metals' calculated surface energies exceed their liquids' measured surface tensions), were 1.3 J/m² too high on average, and their differences hardly beat predicting none (1.15 against 1.26 J/m²). The work functions of 41 faces, nearly all of elements, were 0.31 eV off, and 0.11 eV too low on average. Works between other compounds, and the distance, are unchecked. About a fifth of the library was added after this comparison: most of its magnets, ordered alloys and semimetals, every crystal of over 24 atoms, and those with Pr, Nd or a noble gas.", "properties": {"work of separation": {"bar": "missed, with an error in a change of 1.18 J/m², against a bar of 0.45 and 1.44 for predicting no change", "least_change_taken_as_resolved": "1.45 J/m²"}, "contact potential": {"bar": "missed, with an error in a change of 0.41 eV, against a bar of 0.30 and 0.82 for predicting no change", "least_change_taken_as_resolved": "0.45 eV"}}}, "warnings": ["TiW is a small ordered cell, which stands for a crystal whose mixed atoms are usually disordered.", "Nothing tests how far the two crystals would react in time, or whether this interface could be grown. Other faces, endings or oxygen contents can give very different values."], "substrate": {"formula": "TiW", "space_group": "Fd-3m", "lattice_lengths_A": [6.341, 6.341, 6.341], "face": "(100)", "cells_in_the_ending": 1, "outer_planes_before_relaxing": "TiW, TiW at 1.6 Å", "on_the_relaxed_bare_face": "each element's outermost atom lies at a depth of 0.0 Å for Ti and 0.2 Å for W", "bare_work_function_eV": 3.84}, "film": {"formula": "PtCoO2", "space_group": "R-3m", "lattice_lengths_A": [2.815, 2.815, 17.819], "face": "(11-20)", "cells_in_the_ending": 1, "outer_planes_before_relaxing": "PtCoO₂, PtCoO₂ at 1.4 Å, PtCoO₂ at 2.8 Å", "on_the_relaxed_bare_face": "each element's outermost atom lies at a depth of 0.0 Å for O, 0.1 Å for Co and 0.2 Å for Pt", "note": "The lattice lengths are the unstrained crystal's, and the bare levels the strained film's.", "bare_work_function_eV": 4.94}, "fit": "2 cells of PtCoO₂(11-20) on 3 of TiW(100), with [1-10-1] along [001], in 60.3 Å² and 120 atoms; the film is strained by +5.0% and −0.8% in the plane and −1.5% along its normal", "values": {"work_of_separation_J_per_m2": 4.15, "shortest_distance_across_A": 1.98, "contact_potential_eV": 1.1}, "standard_errors": {}, "definitions": {"work_of_separation_J_per_m2": "The energy to part the interface into two relaxed slabs, with the film still strained.", "shortest_distance_across_A": "The shortest distance between an atom of the substrate and one of the film.", "contact_potential_eV": "The film's work function less the substrate's, on the bare faces that join."}, "search": ["the learned potential PET-MAD, with D3's dispersion, relaxed 32 placings, and has a work of separation of 4.51 J/m² for this one", "TiW ends, before relaxing and in one cell of its face, in TiW, TiW at 1.6 Å", "PtCoO₂ ends, before relaxing and in one cell of its face, in PtCoO₂, PtCoO₂ at 1.4 Å, PtCoO₂ at 2.8 Å", "TiW's indices are on its ordered cell's axes, and its (100) is the (100) face of its parent bcc"], "other_endings": [], "bonding": "shortest distance across 1.98 Å (O–Ti, the film's atom first); contacts within 1.17 times their covalent radii and 0.7 Å of both atoms' shortest: O–Ti 5.0 per nm² at 1.98–2.19 Å, O–W 5.0 per nm² at 2.07–2.57 Å, Co–W 5.0 per nm² at 2.22–2.82 Å, Pt–W 3.3 per nm² at 2.46–2.54 Å, Co–Ti 5.0 per nm² at 2.53–3.14 Å, Pt–Ti 6.6 per nm² at 2.75–2.98 Å", "structure": {"cell_A": [[4.484, 4.484, 0.0], [-8.968, 4.484, 0.0], [0.0, 0.0, 38.4]], "symbols": "Ti W Ti W Ti W Ti W Ti W Ti W Ti W Ti W Ti W Ti W Ti W Ti W Ti W Ti W Ti W Ti W Ti W Ti W Ti W Ti W Ti W Ti W Ti W Ti W Co Pt O O Co Pt O O Co Pt O O Co Pt O O Co Pt O O Co Pt O O Co Pt O O Co Pt O O Co Pt O O Co Pt O O Co Pt O O Co Pt O O Co Pt O O Co Pt O O Co Pt O O Co Pt O O Co Pt O O Co Pt O O", "substrate_atoms": 48, "positions_from_the_learned_potential_A": [[-2.24, 4.48, 7.27], [-4.48, 6.73, 7.51], [-2.24, 6.72, 8.85], [-4.48, 4.48, 8.86], [-4.49, 6.73, 10.44], [-2.24, 4.48, 10.47], [-4.48, 4.48, 12.04], [-2.24, 6.73, 12.04], [-2.25, 4.5, 13.61], [-4.49, 6.73, 13.61], [-2.26, 6.74, 15.24], [-4.5, 4.47, 15.19], [-4.49, 6.73, 16.77], [-2.26, 4.53, 16.75], [-4.51, 4.43, 18.62], [-2.42, 6.73, 18.25], [-6.72, 4.48, 7.27], [-0.0, 2.24, 7.51], [-6.73, 6.72, 8.85], [-4.48, 8.97, 8.86], [-0.0, 2.24, 10.44], [-6.73, 4.48, 10.47], [0.0, 0.0, 12.04], [2.24, 2.24, 12.04], [-6.73, 4.49, 13.62], [0.01, 2.25, 13.61], [-6.72, 6.71, 15.25], [0.01, 0.02, 15.19], [0.05, 2.26, 16.83], [-6.74, 4.49, 16.82], [4.42, 4.51, 18.69], [-6.53, 6.72, 18.25], [2.25, 4.48, 7.27], [-0.0, 6.73, 7.51], [-2.24, 2.24, 8.85], [0.0, 4.48, 8.86], [-0.0, 6.73, 10.44], [2.24, 4.48, 10.47], [0.0, 4.48, 12.04], [-2.24, 2.24, 12.04], [2.24, 4.48, 13.61], [-0.01, 6.72, 13.61], [-2.24, 2.25, 15.18], [-0.0, 4.48, 15.2], [-0.06, 6.73, 16.8], [2.25, 4.44, 16.74], [0.01, 4.54, 18.69], [-2.27, 2.24, 17.98], [-2.2, 2.33, 31.08], [-1.08, 6.81, 30.96], [-3.82, 3.24, 31.13], [-2.83, 5.9, 31.13], [-3.32, 4.57, 29.87], [0.04, 4.57, 29.84], [-4.93, 5.56, 29.81], [-1.71, 3.58, 29.82], [-2.2, 2.33, 28.42], [-1.08, 6.81, 28.35], [-3.81, 3.36, 28.41], [-2.83, 5.78, 28.41], [-3.32, 4.57, 27.04], [0.04, 4.57, 27.02], [-4.93, 5.6, 27.04], [-1.72, 3.54, 27.04], [-2.2, 2.33, 25.66], [-1.08, 6.81, 25.66], [-3.81, 3.35, 25.66], [-2.84, 5.79, 25.66], [-3.32, 4.58, 24.28], [0.04, 4.57, 24.3], [-4.93, 5.61, 24.26], [-1.71, 3.54, 24.29], [-2.2, 2.33, 22.9], [-1.08, 6.84, 22.93], [-3.8, 3.38, 22.89], [-2.83, 5.81, 22.9], [-3.31, 4.61, 21.51], [0.04, 4.58, 21.56], [-4.95, 5.59, 21.46], [-1.69, 3.61, 21.55], [-2.21, 2.32, 20.18], [-0.92, 6.77, 20.25], [-3.77, 3.4, 20.15], [-2.8, 5.82, 20.06], [-4.44, 6.81, 31.08], [1.16, 2.33, 30.96], [2.91, 3.24, 31.13], [-0.59, 1.41, 31.13], [3.4, 4.57, 29.87], [-6.68, 4.57, 29.84], [1.79, 5.56, 29.81], [-3.95, 8.06, 29.82], [-4.44, 6.81, 28.42], [1.16, 2.33, 28.35], [2.92, 3.36, 28.41], [-0.59, 1.3, 28.41], [3.4, 4.57, 27.04], [-6.68, 4.57, 27.02], [1.8, 5.6, 27.04], [-3.96, 8.02, 27.04], [-4.44, 6.81, 25.66], [1.16, 2.33, 25.66], [2.92, 3.35, 25.66], [-0.59, 1.31, 25.66], [3.4, 4.56, 24.28], [-6.68, 4.57, 24.27], [1.8, 5.59, 24.29], [-3.96, 8.02, 24.26], [-4.44, 6.81, 22.85], [1.16, 2.3, 22.92], [2.91, 3.33, 22.89], [-0.6, 1.27, 22.89], [3.4, 4.53, 21.51], [-6.69, 4.57, 21.46], [1.78, 5.54, 21.55], [-3.94, 8.03, 21.44], [-4.44, 6.77, 19.89], [0.97, 2.4, 20.23], [2.94, 3.34, 19.99], [-0.65, 1.26, 20.15]], "relaxed_positions_A": [[-2.24, 4.48, 7.27], [-4.48, 6.73, 7.51], [-2.24, 6.72, 8.85], [-4.48, 4.48, 8.86], [-4.49, 6.73, 10.44], [-2.24, 4.48, 10.47], [-4.48, 4.48, 12.04], [-2.24, 6.73, 12.04], [-2.26, 4.49, 13.63], [-4.5, 6.73, 13.62], [-2.29, 6.76, 15.24], [-4.53, 4.49, 15.2], [-4.51, 6.72, 16.79], [-2.3, 4.57, 16.73], [-4.56, 4.36, 18.63], [-2.4, 6.75, 18.29], [-6.72, 4.48, 7.27], [-0.0, 2.24, 7.51], [-6.73, 6.72, 8.85], [-4.48, 8.97, 8.86], [-0.0, 2.24, 10.44], [-6.73, 4.48, 10.47], [0.0, 0.0, 12.04], [2.24, 2.24, 12.04], [-6.74, 4.5, 13.65], [-0.01, 2.25, 13.63], [-6.75, 6.74, 15.27], [-0.02, 0.04, 15.23], [-0.04, 2.27, 16.86], [-6.78, 4.51, 16.82], [4.37, 4.46, 18.72], [-6.57, 6.77, 18.21], [2.25, 4.48, 7.27], [-0.0, 6.73, 7.51], [-2.24, 2.24, 8.85], [0.0, 4.48, 8.86], [-0.0, 6.73, 10.44], [2.24, 4.48, 10.47], [0.0, 4.48, 12.04], [-2.24, 2.24, 12.04], [2.23, 4.49, 13.64], [-0.02, 6.73, 13.62], [-2.28, 2.26, 15.22], [-0.02, 4.5, 15.21], [-0.13, 6.71, 16.8], [2.21, 4.5, 16.78], [-0.05, 4.46, 18.75], [-2.4, 2.35, 18.03], [-2.06, 2.27, 31.14], [-0.94, 6.75, 31.02], [-3.68, 3.18, 31.19], [-2.69, 5.84, 31.19], [-3.18, 4.51, 29.92], [0.18, 4.51, 29.89], [-4.79, 5.5, 29.87], [-1.57, 3.52, 29.87], [-2.06, 2.27, 28.47], [-0.94, 6.75, 28.41], [-3.67, 3.3, 28.47], [-2.7, 5.72, 28.47], [-3.18, 4.51, 27.1], [0.18, 4.51, 27.08], [-4.79, 5.54, 27.1], [-1.58, 3.48, 27.1], [-2.06, 2.27, 25.72], [-0.94, 6.75, 25.72], [-3.67, 3.29, 25.72], [-2.7, 5.74, 25.72], [-3.18, 4.52, 24.32], [0.18, 4.52, 24.34], [-4.79, 5.54, 24.32], [-1.57, 3.5, 24.34], [-2.05, 2.28, 22.95], [-0.93, 6.77, 22.96], [-3.66, 3.32, 22.92], [-2.68, 5.74, 22.93], [-3.16, 4.54, 21.52], [0.19, 4.54, 21.59], [-4.79, 5.53, 21.52], [-1.55, 3.55, 21.6], [-1.92, 2.24, 20.19], [-0.8, 6.76, 20.26], [-3.57, 3.32, 20.1], [-2.66, 5.81, 20.12], [-4.31, 6.75, 31.14], [1.3, 2.27, 31.02], [3.05, 3.18, 31.19], [-0.45, 1.35, 31.19], [3.54, 4.51, 29.92], [-6.55, 4.51, 29.89], [1.93, 5.5, 29.87], [-3.82, 8.0, 29.87], [-4.3, 6.75, 28.47], [1.3, 2.27, 28.41], [3.06, 3.3, 28.47], [-0.45, 1.24, 28.47], [3.54, 4.51, 27.1], [-6.55, 4.51, 27.08], [1.94, 5.54, 27.1], [-3.82, 7.97, 27.1], [-4.3, 6.75, 25.72], [1.3, 2.27, 25.72], [3.06, 3.29, 25.72], [-0.46, 1.25, 25.72], [3.54, 4.51, 24.34], [-6.54, 4.5, 24.33], [1.93, 5.54, 24.33], [-3.81, 7.96, 24.33], [-4.3, 6.75, 22.91], [1.31, 2.26, 23.02], [3.05, 3.28, 22.96], [-0.45, 1.23, 22.97], [3.55, 4.48, 21.58], [-6.54, 4.51, 21.59], [1.95, 5.52, 21.59], [-3.8, 7.97, 21.54], [-4.33, 6.74, 19.92], [1.21, 2.31, 20.37], [3.08, 3.29, 20.05], [-0.41, 1.2, 20.25]], "largest_force_eV_per_A": 0.077}, "run_times": ["structure search with the learned potential PET-MAD and D3 (120 atoms): 328 s on 16 vCPUs (AMD EPYC).", "r²SCAN+rVV10 relaxation of a slab in our DFT code, 3 runs (48 to 120 atoms): 125 to 2,477 s each on 16 vCPUs (Intel Xeon).", "r²SCAN+rVV10 single point of a slab in our DFT code, 3 runs (48 to 120 atoms): 80 to 498 s each on 16 vCPUs (Intel Xeon)."]}